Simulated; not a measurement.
{"formula": "NpOF3", "space_group": "C2/m", "property": "effective masses", "method": {"name": "r²SCAN+rVV10 without spin–orbit coupling or phonons, as the bare bands' conductivity masses, averaged over each edge's carriers at 300 K", "program": "The DFT code and BoltzTraP2 26.3.1"}, "notes": ["A carrier's mass is the harmonic mean over directions.", "The distance to the next band is the least at one k-point, among the states within 0.1 eV of the edge.", "A density-of-states mass is that of one band with both spins which would hold as many carriers.", "The moments are held in their order, which a real crystal may have lost at 300 K. Another order, even of nearly the same energy, can halve or double a heavy mass.", "Values are capped at 50 mₑ. A heavier mass is only rough, and the interpolation's noise can make it far too light.", "In reality an actinide's 5f bands are much changed by spin–orbit coupling and by correlation, which are left out, so the figures for any edge that is made of them are only a rough guide.", "Coordinates of k are in the reciprocal axes of the conventional cell.", "The remaining notes are on the crystal's structure and ground state.", "A partly filled 5f shell has several states in r²SCAN, and a calculation can end in one that is up to 0.1 eV per atom above the lowest, with another gap and another ranking of the magnetic orders.", "The ground state's moments on neptunium are the spins alone, without the orbital moments that spin–orbit coupling brings. The real moments on neptunium, and their order, may be quite different, or they may vanish.", "r²SCAN puts the filled 5f levels of neptunium too high and the empty ones too low, so the real gap may be much wider than r²SCAN's, as it was by 1.5 to 2 eV in our tests of three dioxides.", "With spin–orbit coupling a gap in r²SCAN+rVV10 is usually too narrow, so it needn't be nearer the real one than the gap without.", "r²SCAN+rVV10 can choose the wrong magnetic order, or give one to a crystal that really has none."], "caution": "Some of these results are doubtful; see the notes after them.", "values": {"electron_mass_mₑ": 18, "electron_masses_by_direction_mₑ": {"at 5° from the normal to the bc plane": 6.2, "at 5° from c": "over 50", "along b": "over 50"}, "electron_density_of_states_mass_mₑ": 18, "effective_density_of_conduction_states_at_300_K_per_cm3": 1.9e+21, "conduction_bottom_at": "zone-boundary point k = (1, 0, −0.5)", "distance_to_the_next_conduction_band_of_its_spin_eV": 0.06, "distance_to_the_conduction_bottom_of_the_other_spin_eV": 0.5, "hole_mass_mₑ": 13, "hole_masses_by_direction_mₑ": {"along b": 8.1, "along a": 9.3, "normal to the ab plane": "over 50"}, "hole_density_of_states_mass_mₑ": 8.5, "effective_density_of_valence_states_at_300_K_per_cm3": 6.2e+20, "valence_top_at": "Γ", "distance_to_the_next_valence_band_of_its_spin_eV": 0.02, "distance_to_the_valence_top_of_the_other_spin_eV": 1.45}, "structure": {"cell": {"a": 8.67, "b": 7.241, "c": 6.33, "beta": 131.69}, "sites": [["Np", "4i", 0.2377, 0, 0.0719], ["O", "4i", 0.0413, 0, 0.231], ["F", "4i", 0.4488, 0, 0.64], ["F", "8j", 0.2322, 0.3, 0.1751]], "relaxed_in": "r²SCAN+rVV10", "starting_structure": "a calculated one from the Alexandria database"}, "ground_state": {"method": "r²SCAN+rVV10", "program": "dft", "energy_above_hull_meV_per_atom": 107, "magnetic_order": "ferromagnetic", "kind_of_order_is_decided_in_this_method": false}, "notes_on_the_results": {"notes": ["Electrons, whose edge lies at the zone-boundary point k = (1, 0, −0.5): 6.20 mₑ at 5° from the normal to the bc plane, 630 at 5° from c and 660 along b, with a harmonic mean of 18.3. Their density-of-states mass, that of one band with both spins which would hold as many carriers as all their valleys do, is 17.7 mₑ. At the edge's own wavevector, the next band of its spin lies 0.26 eV higher. Among the states within 0.1 eV of the edge, that vertical distance falls to about 0.06 eV. The other spin's edge lies about 0.50 eV higher.", "Holes, whose edge lies at Γ: 8.11 mₑ along b, 9.34 along a and 280 normal to the ab plane, with a harmonic mean of 12.8. Their density-of-states mass, that of one band with both spins which would hold as many carriers as all their valleys do, is 8.53 mₑ. At the edge's own wavevector, the next band of its spin lies 0.16 eV lower. Among the states within 0.1 eV of the edge, that vertical distance falls to about 0.02 eV. The other spin's edge lies about 1.45 eV lower.", "HSE06 puts the conduction bottom at zone-boundary point k = (0, 0, 0.5), so the electrons' masses may differ from these.", "The gap of these bands, 1.44 eV, is well under HSE06's, 3.66, so their edges may be other states than the real ones, or have other shapes.", "The remaining notes are on the crystal's structure and ground state.", "The crystal's strongest bonds, judged by their lengths, formed layers before its relaxation, and now form a three-dimensional network.", "The magnetic order is undecided, since the lowest states are too close to rank with confidence.", "The gap depends on the order: in r²SCAN+rVV10 and on the same k-points, another state, with opposed spins and no net moment, has a gap that is 0.32 eV wider."], "on_the_method": {"known_error": "We have no test on magnets or on bands as narrow as its electrons' and holes', whose masses depend strongly on the functional, and whose real carriers often hop as small polarons."}}, "run_times": {"this_property": ["r²SCAN+rVV10 single point with band energies, 5 runs (10 atoms, 294 k-points, spin-polarised): from 24 s (bands at 305 k-points) to 3.1 min (bands at 320 k-points) on 16 vCPUs, summing to 5.7 min.", "BoltzTraP2, band interpolation and Boltzmann transport (10 atoms, 10 bands, 374 irreducible k-points): 7 s on 4 vCPUs (AMD EPYC).", "Together these used 91 vCPU-minutes."]}}